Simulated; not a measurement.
{"formula": "Ce3Al", "space_group": "P6_3/mmc", "property": "relaxed structure and ground state", "method": {"name": "rVV10", "program": "VASP 6.6.1", "in_general": "The crystal is relaxed with density functional theory in VASP, a plane-wave PAW code, using rVV10, a nonlocal van der Waals functional, with spin. DFT starts from a learned potential's guess (PET-MAD or PET-OMat) where that lies near the starting structure, and from the starting structure too where the guess goes far. A few collinear magnetic orders are tried wherever a moment survives, and the relaxation keeps the starting symmetry unless such an order lowers it. All this is at 0 K, for perfectly ordered crystals, without zero-point energy, spin–orbit coupling or a Hubbard U. VASP gives the energies, forces and stresses, and our own optimiser moves the atoms and the cell, with the stress corrected for the finite cutoff.", "caveats": ["A partly filled f shell can have several states, which VASP didn't search, so this one may not be the lowest. We haven't tested this functional against measurements on such crystals."]}, "notes": ["Ce's 4f electrons are in the valence. Functionals often place such levels poorly, and we haven't tested rVV10 on them.", "A partly filled f shell can have several states, which VASP didn't search, so this one may not be the lowest. We haven't tested this functional against measurements on such crystals."], "caution": "Some of these results are doubtful; see the notes after them.", "values": {"volume_Å3_per_atom": 26.68, "density_g_per_cm3": 6.96, "formation_energy_eV_per_atom": -0.159, "band_gap_eV": 0.0, "magnetic_order": "ferromagnetic", "net_spin_moment_μB_per_formula_unit": 1.99, "largest_atomic_spin_moment_μB": 0.57}, "structure": {"cell": {"a": 6.814, "c": 5.309}, "sites": [["Ce", "6h", 0.8207, 0.6414, 0.25], ["Al", "2c", "1/3", "2/3", 0.25]], "relaxed_in": "rVV10", "starting_structure": "a measured one from the Crystallography Open Database", "before_relaxation": {"space_group": "P6_3/mmc", "cell": {"a": 7.043, "c": 5.451}, "sites": [["Ce", "6h", 0.8238, 0.6476, 0.25], ["Al", "2c", "1/3", "2/3", 0.25]]}}, "measured": ["Measured at an unlisted temperature: a = 7.043 Å and c = 5.451 Å (Havinga, Journal of the Less-Common Metals 41, 241, 1975; COD 1540060). The relaxed volume is 8.8% smaller. In the measured cell, the relaxed fractional coordinates put every atom within 0.04 Å of its measured place."], "notes_on_the_results": {"notes": ["Relaxed Ce₃Al: space group P6_3/mmc, 8 atoms in the primitive cell, 26.68 Å³ per atom, 6.96 g/cm³", "Neighbours: Ce has 8 Ce (2 at 3.15, 4 at 3.40 and 2 at 3.67 Å) and 4 Al (2 at 3.22 and 2 at 3.41 Å) [anticuboctahedron]. Al has 12 Ce (6 at 3.22 and 6 at 3.41 Å) [anticuboctahedron].", "Formation energy: −0.159 eV per atom, from fcc Ce (space group Fm-3m) and fcc Al (space group Fm-3m).", "Magnetism: undecided, since the lowest states are too close to rank with confidence. One has opposed spins and no net moment, and the results here are for another, which is ferromagnetic, with a net moment of 1.99 μB per formula unit (μ₀M = 0.218 T). The moments within atomic spheres, whose radii are about 0.4 of each atom's shortest bond and so grow with it, are Ce 0.57 μB. DFT often gives a metal weak moments that the real one lacks, so these may not be real.", "This is the lowest state found from 13 collinear starts. On the structure relaxed from parallel spins, rougher runs with fewer k-points give the states these energies in meV per Ce, by the share of Ce–Ce pairs that are opposed: parallel, 0; none at 3.15 Å and half at 3.40 Å, +1.0; none at 3.15 Å and all at 3.40 Å (0.2 μB on Ce), +5.5; none at 3.15 Å and all at 3.40 Å (0.2 μB on only 2/3 of the Ce), +5.7; all at 3.15 Å and none at 3.40 Å (0.2 μB on only 2/3 of the Ce), +5.9. With the full k-points, and relaxed only where that promised a gain, the best other state lies 1.7 meV per Ce higher. The list leaves out further states, from +5.8 up.", "Band gap (rVV10): none, so it is a metal. The density of states at the Fermi level, averaged over about 0.1 eV, is 3.35 per eV per atom. Its spin polarisation is 42%, in favour of the majority spin."]}, "run_times": {"this_calculation": ["VASP, rVV10 single point, 16 runs (8 atoms): from 47 s (150 k-points, light settings) to 6.0 min (150 k-points, spin-polarised, light settings) on 16 vCPUs, summing to 45 min.", "VASP, rVV10 single point, 5 runs (16 atoms, spin-polarised): from 2.6 min (75 k-points, light settings) to 11 min (108 k-points, light settings) on 32 vCPUs, summing to 34 min.", "The learned potential PET-OMat, finite-difference Hessian to precondition DFT's relaxation, 3 runs (8 atoms): 9 to 12 s each on 4 vCPUs (AMD EPYC), summing to 32 s.", "VASP, rVV10 relaxation, 3 runs (8 atoms, 150 k-points, spin-polarised): from 9.5 min (4 steps) to 13 min (5 steps) on 16 vCPUs (AMD EPYC), summing to 35 min.", "VASP, rVV10 single point with band energies (8 atoms, 288 k-points, bands at 68 k-points, spin-polarised): 5.5 min on 16 vCPUs (AMD EPYC).", "Together these used 41 vCPU-hours."]}}